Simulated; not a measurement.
{"material": "amorphous C₆₅Si₃₅ at 2.189 g/cm³", "family": "covalent amorphous films", "design": {"base": "C", "second": "Si", "second_percent": 35, "third": null, "third_percent": 0, "fourth": null, "fourth_percent": 0, "packing": 80}, "nominal_atomic_percent": {"C": 65.0, "Si": 35.0}, "method": "One cell of this glass, which learned potentials quenched from the melt and DFT then relaxed. One cell's values scatter about the glass's. Springs hindered gas molecules from forming while it was hot, and where there is Si they also hinder any O from bonding to C or H. The density is an input. So fast a quench leaves far more dangling bonds than a real film has, and the composition may really crystallise or unmix. VASP then calculated the cells in r²SCAN+rVV10 at one k-point, without spin. A cell counts as relaxed if no force is over 0.15 eV/Å. A learned potential proposes how the ions follow a strain or a field, and directions in which it slides are pinned. That can leave one cell's modulus a fifth too high. The moduli are Voigt's averages, an upper bound. Neighbours are counted within 0.4 Å of the sum of their covalent radii but not across four-membered rings, and their means are over the atoms other than hydrogen. The mean bond length averages each kind of bond's median, and leaves out bonds to hydrogen. The formation energy is from the elements' crystals and molecules, whose runs had their own cutoff and k-meshes, with no correction. The electrons' responses are plain r²SCAN's. The spectrum is of independent electrons on a finer mesh, with the empty bands raised by HSE06's shift. The index is at 633 nm, from ε∞ in a finite field, with that spectrum's dispersion. A defect's absorption can pull a cell's index below √ε∞.", "check_against_measurements": {"summary": "Against measurements on deposited films, at their measured densities, this method's mean error, and its root-mean-square error in a change, were: Young's modulus 15% high and 31% (9 cases, and 4 with no value); index 31% high and 76% (10 cases, and 7 with no value); dielectric constant κ 4% low and 23% (13 cases, and 1 with no value). Over amorphous materials of all sorts, they were 1% high and 2% for 50 bond lengths, and 1% high and 13% for 53 coordination numbers. The index did no better than predicting no change. No formation energy or thermal conductivity was compared.", "properties": {"Young's modulus": {"bar": "missed, with an error in a change of 31%, against a bar of 22% and 143% for predicting no change", "least_change_taken_as_resolved": "37%"}, "dielectric constant κ": {"bar": "missed, with an error in a change of 23%, against a bar of 15% and 40% for predicting no change", "least_change_taken_as_resolved": "27%"}, "mean bond length": {"bar": "missed, with an error in a change of 2.7% among films, against a bar of 2% and 22% for predicting no change", "least_change_taken_as_resolved": "4%"}, "mean coordination number": {"bar": "missed, with an error in a change of 13% (15% among films), against a bar of 10% and 69% for predicting no change", "least_change_taken_as_resolved": "17%"}}, "failed": {"refractive index": "an error in a change of 76%, against a bar of 3.5% and 18% for predicting no change"}}, "atoms_in_the_cell": {"C": 65, "Si": 35}, "density_g_per_cm3": 2.189, "youngs_modulus_gpa": 157.169, "mean_coordination": 3.44, "mean_bond_length_angstrom": 1.757, "formation_energy_ev_per_atom": 0.513, "pressure_gpa": 0.907, "bulk_modulus_gpa": 105.579, "shear_modulus_gpa": 62.773, "failures": [], "structure_from_the_learned_potential": {"cubic_cell_side_angstrom": 11.019, "positions_angstrom": {"C": [[10.009, 8.092, 0.863], [10.653, 10.269, 7.801], [5.198, 4.122, 7.822], [3.695, 2.707, 9.708], [6.236, 5.541, 9.581], [8.841, 7.055, 9.379], [2.062, 9.035, 1.146], [5.379, 6.666, 2.511], [1.601, 7.455, 3.167], [6.637, 2.401, 2.357], [1.855, 4.71, 5.807], [8.596, 4.374, 2.904], [6.742, 8.249, 0.326], [1.43, 0.686, 10.553], [5.948, 10.072, 6.634], [7.757, 8.574, 5.379], [1.607, 5.257, 4.322], [5.225, 0.708, 1.269], [10.044, 3.528, 5.372], [2.546, 6.375, 3.56], [1.293, 6.07, 0.531], [7.422, 1.108, 0.439], [0.518, 5.616, 8.42], [2.645, 7.422, 7.553], [7.592, 2.144, 1.361], [9.636, 4.15, 10.984], [4.18, 3.23, 7.409], [0.196, 5.883, 4.299], [10.156, 1.471, 9.476], [5.369, 4.453, 9.21], [7.667, 10.405, 9.087], [0.519, 3.895, 2.509], [0.28, 7.077, 3.403], [8.835, 9.867, 9.952], [3.485, 10.071, 9.315], [1.178, 3.624, 10.395], [4.526, 3.765, 10.154], [5.024, 9.599, 7.52], [3.529, 2.392, 8.336], [7.936, 5.202, 7.085], [9.844, 8.626, 6.284], [5.175, 5.925, 1.365], [1.968, 8.464, 2.278], [0.863, 1.716, 6.968], [6.283, 0.268, 0.462], [8.639, 1.137, 6.694], [8.572, 7.648, 4.642], [8.513, 9.241, 6.296], [3.809, 0.576, 0.997], [4.753, 7.74, 5.235], [5.402, 1.842, 2.1], [10.749, 6.375, 5.677], [1.751, 4.21, 3.145], [2.541, 10.35, 8.197], [8.268, 7.47, 3.296], [4.789, 9.813, 8.993], [4.535, 4.588, 4.541], [0.176, 0.531, 10.088], [5.951, 4.243, 4.818], [4.165, 2.622, 2.088], [9.841, 7.518, 5.448], [0.614, 8.376, 9.604], [3.211, 1.787, 1.333], [10.878, 9.121, 7.074], [10.743, 4.366, 7.971]], "Si": [[2.264, 1.063, 7.793], [9.622, 4.943, 6.557], [3.48, 6.792, 9.185], [9.826, 7.496, 2.444], [6.42, 4.574, 6.498], [0.219, 4.437, 0.769], [7.238, 3.509, 3.761], [0.542, 3.409, 6.478], [6.623, 8.061, 2.441], [2.727, 10.449, 0.022], [8.611, 2.363, 5.442], [4.363, 4.287, 0.967], [10.282, 0.993, 7.52], [10.193, 4.359, 3.698], [1.346, 6.197, 6.848], [6.246, 9.884, 10.205], [8.556, 0.684, 10.091], [4.362, 6.423, 4.064], [8.571, 8.231, 10.759], [6.034, 9.011, 4.999], [10.599, 9.904, 9.579], [1.758, 5.297, 9.856], [10.505, 3.327, 9.587], [8.674, 3.631, 1.301], [1.497, 8.873, 8.015], [3.445, 3.76, 5.796], [7.734, 5.896, 8.699], [2.536, 5.478, 1.789], [5.725, 6.757, 10.803], [7.67, 10.632, 7.212], [10.528, 7.028, 9.005], [3.377, 3.354, 3.565], [0.696, 7.823, 0.332], [4.007, 8.258, 6.701], [2.261, 2.272, 10.84]]}}, "structure_relaxed_by_dft": {"cubic_cell_side_angstrom": 11.019, "positions_angstrom": {"C": [[9.909, 7.967, 0.945], [10.828, 9.96, 7.824], [5.202, 4.229, 7.785], [3.783, 2.738, 9.675], [6.212, 5.689, 9.51], [8.866, 7.11, 9.375], [2.244, 9.137, 1.249], [5.282, 6.765, 2.48], [1.449, 7.391, 3.113], [6.709, 2.391, 2.382], [1.876, 4.743, 5.836], [8.642, 4.376, 2.888], [6.718, 8.329, 0.332], [1.483, 0.685, 10.583], [5.931, 10.174, 6.597], [7.582, 8.49, 5.376], [1.582, 5.229, 4.36], [5.264, 0.778, 1.235], [10.099, 3.456, 5.354], [2.456, 6.363, 3.523], [1.285, 5.99, 0.521], [7.461, 1.127, 0.407], [0.47, 5.66, 8.424], [2.547, 7.54, 7.59], [7.673, 2.1, 1.389], [9.687, 4.03, 10.964], [4.227, 3.288, 7.38], [0.161, 5.818, 4.323], [10.227, 1.399, 9.387], [5.37, 4.556, 9.168], [7.721, 10.386, 9.061], [0.604, 3.916, 2.479], [0.168, 6.964, 3.386], [8.875, 9.884, 10.012], [3.597, 10.133, 9.349], [1.23, 3.596, 10.298], [4.579, 3.822, 10.126], [5.048, 9.664, 7.507], [3.61, 2.42, 8.299], [7.955, 5.217, 7.079], [9.6, 8.412, 6.369], [5.188, 5.976, 1.36], [1.802, 8.387, 2.144], [0.941, 1.642, 6.917], [6.306, 0.304, 0.424], [8.767, 1.005, 6.637], [8.386, 7.548, 4.645], [8.351, 9.135, 6.299], [3.839, 0.638, 1.022], [4.566, 7.894, 5.188], [5.457, 1.919, 2.053], [10.678, 6.303, 5.677], [1.771, 4.143, 3.237], [2.658, 10.425, 8.254], [8.086, 7.424, 3.303], [4.884, 9.85, 8.989], [4.566, 4.709, 4.502], [0.227, 0.523, 10.119], [5.993, 4.292, 4.79], [4.222, 2.715, 2.048], [9.659, 7.375, 5.49], [0.692, 8.395, 9.817], [3.243, 1.859, 1.331], [10.507, 8.65, 7.412], [10.748, 4.35, 7.957]], "Si": [[2.377, 1.092, 7.755], [9.624, 4.856, 6.552], [3.378, 6.911, 9.303], [9.639, 7.27, 2.467], [6.425, 4.674, 6.452], [0.279, 4.333, 0.699], [7.281, 3.498, 3.789], [0.586, 3.37, 6.496], [6.512, 8.22, 2.421], [2.797, 10.48, 0.039], [8.696, 2.258, 5.407], [4.36, 4.329, 0.945], [10.421, 0.774, 7.445], [10.223, 4.32, 3.7], [1.3, 6.235, 6.862], [6.31, 9.904, 10.201], [8.593, 0.686, 10.048], [4.27, 6.513, 4.051], [8.554, 8.241, 10.773], [5.931, 9.088, 4.948], [10.643, 9.892, 9.694], [1.716, 5.31, 9.794], [10.546, 3.27, 9.511], [8.736, 3.57, 1.308], [1.521, 9.027, 8.244], [3.503, 3.882, 5.797], [7.731, 6.024, 8.634], [2.476, 5.396, 1.791], [5.754, 6.818, 10.816], [7.677, 10.613, 7.18], [10.547, 7.239, 8.803], [3.458, 3.379, 3.595], [0.577, 7.66, 0.43], [3.879, 8.431, 6.693], [2.339, 2.279, 10.782]]}}, "run_times": ["melt and quenches on learned NEPs in LAMMPS, and an anneal on PET-MAD-S 1.6, 6 runs (100 atoms): 4,843 to 5,359 s each on 4 vCPUs (AMD EPYC).", "r²SCAN+rVV10 relaxation in VASP, 5 runs (100 atoms): 256 to 1,002 s each on 16 vCPUs (AMD EPYC, Intel Xeon).", "a step, with no result, 3 runs: 39 to 89 s each on 16 vCPUs (AMD EPYC, Intel Xeon).", "r²SCAN+rVV10 elastic constants in VASP, 5 runs (100 atoms): 519 to 1,454 s each on 16 vCPUs (AMD EPYC, Intel Xeon).", "HSE06 levels in VASP, 3 runs (100 atoms): 67 to 520 s each on 16 vCPUs (AMD EPYC, Intel Xeon).", "r²SCAN optical spectrum in VASP, 3 runs (100 atoms): 473 to 484 s each on 16 vCPUs (AMD EPYC, Intel Xeon)."]}